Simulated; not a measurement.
{"defect": "Sn in place of Si", "place": "1.2 Å into the amorphous SiO₂ from interface 2, the C face, (000-1), of 4H-SiC under SiO₂", "stack": "SiO₂ on the polar faces of 4H-SiC", "series": ["an impurity on one Si site of amorphous SiO₂ (at atom Si206) in a stack of SiO₂ on the polar faces of 4H-SiC, by its element"], "model": "The clean cell has 282 atoms and is 11.1 × 11.1 Å in the plane. It repeats 15 Å of 4H-SiC and 11 Å of amorphous SiO₂, with no vacuum. In the plane the 4H-SiC has r²SCAN's lattice constant (a = 3.078 Å). The film is one small, fully bonded network of about 2.2 g/cm³, which stands in for the glass. Interface 1 has 11 Si–O bonds to the film, with one C adatom on three Si. Interface 2 has eight C–Si and three C–O bonds to the film. The cell is one of 48 networks that were annealed by switching bonds under a model of springs, with eight H atoms on chosen sorts of site. The learned potential PET-MAD relaxed the lowest, and r²SCAN chose among eight for a low energy, a clean gap, a small field in the channel and a usual density. The cell was aged until 47 anneals and pushes with PET-MAD proposed nothing that r²SCAN put 0.01 eV lower. r²SCAN then relaxed its atoms and its period. A real interface has many local structures, and this is only one.", "method": "Plane-wave PAW DFT in our DFT code, with waves that fade out about a cutoff of 510 eV and end at 561, the one k-point (¼, ¼, ¼) and 0.01 eV of Gaussian smearing. The meta-GGA r²SCAN and the screened hybrid HSE06 each relaxed all the atoms, at a fixed lattice. The learned potential PET-MAD, which knows no charge, relaxed 46 starts near this site and proposed 14 forms. Rough neutral single points, and then the relaxed states' orbitals, suggested which charges could be stable with the Fermi level between about -1.6 and 4.7 eV on HSE06's scale below. No charge past ±4 was tried, nor past ±2 in a cell that differs from the clean one only by an O atom or an added H. r²SCAN relaxed the likeliest forms, and some that were built by rule, with the charge +2, +1, 0, −1 or −2. In each charge that it held, it also relaxed any new form among the lowest two that another learned potential found from those forms and 32 or more distortions. That search had two rounds, whose starts and forms are counted together, repeats included. The second had more and other distortions, and handed up to twice as many forms to r²SCAN. HSE06 relaxed the lowest of them and further starts, with the charge 0, −1 or −2. Each charge's lowest state was then solved again, in every functional, with a free spin and a search for lower electronic states. A charge counts only if it stays at the defect. Its periodic images are removed by this study's own solution of Komsa and Pasquarello's model, with a Gaussian charge and a fitted dipole between layers of calculated permittivity, lined up at the far atoms. As a check, HSE06 relaxed each state again in a cell of twice the area, without that search. A layer's band edges are calculated apart, in the same functional on a k-mesh, and lined up by the potential at its inner atoms. They are the bulk material's, and lack a thin layer's confinement, though a monolayer's are those of the lone sheet. A crystal's have r²SCAN's shift from spin–orbit coupling, which nothing else has, and a glass's lie in the tails of its bands. No energy has vibrations or temperature.", "known_errors": "Against 10 measured levels of dangling bonds at Si and SiC under SiO₂, HSE06 was 0.58 eV off on average (28% of the gap). That failed our check, as it did no better between like cases than predicting no change. On Si its +1/0 levels were on average 0.31 eV too low (28%), and its 0/−1 levels 0.13 eV too high (12%). On SiC those of a C adatom over a second-layer C, which may not be the measured centre, were 2.01 eV too high (62%). On the hollow site, which was tried afterwards, its +1/0 level was 0.43 eV too low (13%), and its 0/−1 level 0.92 eV too high (28%). Against 46 measured levels of main-group defects in bulk crystals, placed in the middle of such stacks' channels, HSE06 gave a value for 43, and was 0.13 eV off on average (7% of the gap). That missed our marks, but beat predicting no change between like cases. Against 24 measured levels of transition metals placed likewise, HSE06 was 0.18 eV off on average (13% of the gap). That passed our check. Against 9 measured levels in insulators, which are less surely assigned, HSE06 gave a value for 7, and was 0.54 eV off on average (8% of the insulator's calculated gap), mostly too low. That missed our marks, but beat predicting no change between like cases. Against 36 measured valence offsets at insulators, HSE06 was 0.73 eV off on average (36% of their size), mostly too low. That missed our marks, but beat predicting no change between like cases. HSE06's isotropic hyperfine couplings were a median of 22% from 9 measured ones. That missed our marks, but beat predicting no change between like cases. This stack's HSE06 barrier for holes from 4H-SiC into amorphous SiO₂, at its (0001) face, is 0.64 eV (23%) under the median of 4 laboratories' measurements, which span 1.1 eV. This stack's HSE06 barrier for electrons from the valence edge of 4H-SiC into amorphous SiO₂, at its (0001) face, is 0.72 eV (12%) under one laboratory's measurement. A 4×4 k-mesh moved r²SCAN's formation energies of seven defects by up to 0.03 eV (about 1%) in a stack on Si that is 12 Å wide, and a Si vacancy's by 0.18 eV (about 5%) in one of 11 Å. The search for forms had one round unless the method says two, and it can miss a lower one, above all in a glass. After one round, a harder search put some charge over 0.1 eV lower in r²SCAN in 18 of 70 random defects, by 0.55 eV on average (19% of those formation energies) and up to 1.3. After two, a third round did so in 8 of 50 others, by 0.47 eV on average (23% of those formation energies) and up to 1.0. A state with fewer than two unpaired electrons had our DFT code's light search for lower electronic states, and its standard one lowered none of 180 such states. In 139 defects, VASP's r²SCAN levels on the same structures differed by 0.02 eV on average (0.8% of the first layer's HSE06 gap).", "notes": ["In HSE06 these atoms have left their sites in the clean stack, by up to 1.8 Å: in charge −1 and −2, Sn283. The energies and levels of such a charge include that rearrangement.", "The defect may have further levels in its own layer's wider gap, since a charge whose orbital lies in the bands of 4H-SiC can't be kept on it here.", "In charge −1 it lies 2.8 Å into the amorphous SiO₂ from interface 2, the C face, (000-1), of 4H-SiC under SiO₂.", "In charge −2 it lies 2.9 Å into the amorphous SiO₂ from interface 2, the C face, (000-1), of 4H-SiC under SiO₂."], "conventions": "Edges, levels and orbitals count from each functional's own valence edge of 4H-SiC, where that layer comes nearest to the defect. A formation energy has the Fermi level there, and exchanges atoms with grey Sn and Si. A solid element has its r²SCAN structure, a dense k-mesh, and no spin unless it's Cr, Mn, Fe, Co or Ni. A hybrid's energy for a metal is a doubtful zero, as the program often warned there of an unstable state, and its search lowered Co and Ni by 0.1 to 0.3 eV an atom. Atoms keep their numbers in the clean stack. The near atoms' places count from the defect's centre, with z across the layers. Each is at its periodic image nearest that, so a bond may cross the cell's edge. An IAO charge is an atom's charge in our DFT code's intrinsic atomic orbitals. A distortion includes any shift of whole layers against each other, which so small a cell can exaggerate.", "the_site_in_the_clean_stack_in_HSE06": {"atoms": [{"atom": "Si206", "bonds_angstrom": ["O 1.598", "O 1.605", "O 1.612", "C 1.846"], "bond_angles_degrees": [105.8, 107.1, 109.1, 110.7, 110.8, 113.3], "iao_charge": 1.66}]}, "band_edges_eV": {"HSE06": {"4H-SiC": {"valence": 0.0, "conduction": 3.13}, "amorphous SiO₂": {"valence": -2.3, "conduction": 5.17}}, "HISS": {"4H-SiC": {"valence": 0.0, "conduction": 3.67}, "amorphous SiO₂": {"valence": -2.62, "conduction": 5.92}}, "TASK": {"4H-SiC": {"valence": 0.0, "conduction": 2.96}, "amorphous SiO₂": {"valence": -2.06, "conduction": 6.43}}, "r²SCAN": {"4H-SiC": {"valence": 0.0, "conduction": 2.6}, "amorphous SiO₂": {"valence": -1.87, "conduction": 4.49}}, "G₀W₀ from HSE06, in the bulk crystal, on HSE06's scale, with no like correction to the defect's levels": {"known_error": "G₀W₀'s edges aren't shown to be better than the hybrids'. It has no vertex terms or vibrations, its gap of Si is 1.41 eV, or 26% over the 1.12 measured at room temperature, and a start from r²SCAN made seven crystals' gaps 6 to 15% narrower.", "4H-SiC": {"valence": -0.68, "conduction": 3.01}}}, "lowest held charges as the Fermi level rises through the gap of 4H-SiC": {"HSE06": ["0", "−1", "−2"], "HISS": ["0", "−1", "−2"], "TASK": ["0", "−1", "−2"], "r²SCAN": ["0", "−1", "−2"]}, "charge_transition_levels": [{"charges": "0/−1", "eV": {"HSE06": 2.5, "HISS": 2.8, "TASK": 1.86, "r²SCAN": 1.73}, "against 4H-SiC": {"in the gap": ["HSE06", "HISS", "TASK", "r²SCAN"]}, "in_HSE06": {"both_charges_can_be_the_lowest": true, "mass_weighted_distortion_angstrom_root_u": 18.1, "note": "The two charges differ in their bonds, so the distortion and any relaxation energy include that rebonding, which may have a barrier.", "from the edges of 4H-SiC, eV": {"over_valence": 2.5, "under_conduction": 0.64}, "from the edges of amorphous SiO₂, eV": {"over_valence": 4.8, "under_conduction": 2.68}, "at the fixed atoms of charge −1": {"vertical_level_eV": 0.68, "relaxation_energy_eV": 1.81}, "eV in a cell of twice the area": 2.57}}, {"charges": "−1/−2", "eV": {"HSE06": 2.83, "HISS": 3.28, "TASK": 2.43, "r²SCAN": 2.44}, "against 4H-SiC": {"in the gap": ["HSE06", "HISS", "TASK", "r²SCAN"]}, "in_HSE06": {"both_charges_can_be_the_lowest": true, "mass_weighted_distortion_angstrom_root_u": 1.9, "from the edges of 4H-SiC, eV": {"over_valence": 2.83, "under_conduction": 0.31}, "from the edges of amorphous SiO₂, eV": {"over_valence": 5.13, "under_conduction": 2.34}, "at the fixed atoms of charge −1": {"vertical_level_eV": 3.38, "relaxation_energy_eV": 0.56}, "at the fixed atoms of charge −2": {"vertical_level_eV": 2.23, "relaxation_energy_eV": 0.59}, "eV in a cell of twice the area": 2.95}}], "U = E(q+1) + E(q−1) − 2E(q), in eV, by q": {"−1": {"HSE06": 0.33, "HISS": 0.48, "TASK": 0.56, "r²SCAN": 0.71}}, "charge_states": [{"charge": "0", "formation_energy_eV": {"HSE06": 5.38, "HISS": 5.62, "r²SCAN": 5.33}, "in_HSE06": {"net_spin_moment_mu_B": 0, "atoms": [{"atom": "Sn283", "bonds_angstrom": {"O251": 1.893, "O237": 1.9, "O266": 1.915, "C11": 2.084}, "bond_angles_degrees": [103.6, 105.9, 107.9, 108.2, 114.1, 116.5], "iao_charge": 1.67}], "new_bonds_angstrom": {"C11–Sn283": 2.08, "O237–Sn283": 1.9, "O251–Sn283": 1.89, "O266–Sn283": 1.92}, "largest_move_of_a_host_atom_angstrom": {"within 5 Å": 0.47, "beyond": 0.16}, "included_correction_for_periodic_images_eV": 0.0, "near_atoms_angstrom": {"Sn283": [0.0, 0.0, 0.0], "O251": [-1.72, -0.18, -0.78], "O237": [1.08, -1.42, -0.65], "O266": [0.79, 1.61, -0.67], "C11": [0.03, -0.27, 2.07], "H187": [-0.93, 2.67, 0.87], "Si213": [2.28, 1.92, -0.1], "Si16": [-1.27, 0.93, 2.6], "Si198": [-3.04, 0.21, 0.03], "Si209": [0.99, -2.91, -0.05], "Si27": [1.76, 0.22, 2.58], "H186": [2.98, -0.99, 0.9], "Si21": [-0.39, -2.02, 2.56], "C2": [-0.83, 2.64, 1.96], "C5": [2.22, 1.88, 1.82], "H185": [-2.11, -2.59, 0.91], "C1": [-2.96, 0.38, 1.93]}}, "change of HSE06's formation energy in a cell of twice the area, eV": -0.06, "higher_forms_without_the_electronic_search": {"r²SCAN": [{"eV_higher": 0.34, "net_spin_moment_mu_B": 0, "new_bonds_angstrom": {"C11–O237": 1.55, "O237–Sn283": 2.39, "O251–Sn283": 1.97, "O266–Sn283": 2.02}}]}}, {"charge": "−1", "formation_energy_eV": {"HSE06": 7.87, "HISS": 8.42, "r²SCAN": 7.06}, "in_HSE06": {"net_spin_moment_mu_B": 1, "atoms": [{"atom": "Sn283", "bonds_angstrom": {"O251": 2.013, "O266": 2.042, "O237": 2.064}, "bond_angles_degrees": [80.5, 86.6, 89.9], "iao_charge": 0.95}, {"atom": "C11", "bonds_angstrom": {"Si16": 1.816, "Si21": 1.824, "Si27": 1.827}, "bond_angles_degrees": [115.3, 116.5, 116.6], "iao_charge": -0.82, "iao_charge_in_the_clean_stack": -1.13}], "new_bonds_angstrom": {"O237–Sn283": 2.06, "O251–Sn283": 2.01, "O266–Sn283": 2.04}, "largest_move_of_a_host_atom_angstrom": {"within 5 Å": 0.46, "beyond": 0.11}, "hirshfeld_spins": {"C11": 0.59}, "hyperfine_couplings_MHz": [{"atom": "C11", "isotope": "C-13", "isotropic": 123.7, "principal_values": [57.2, 57.3, 256.4]}, {"atom": "Sn283", "isotope": "Sn-119", "isotropic": -133.0, "principal_values": [-140.2, -130.6, -128.3]}, {"atom": "Si16", "isotope": "Si-29", "isotropic": 34.3, "principal_values": [32.6, 33.8, 36.4]}, {"atom": "Si21", "isotope": "Si-29", "isotropic": 33.9, "principal_values": [32.9, 33.2, 35.5]}], "localised_orbitals": [{"eV": 0.55, "spin": "up", "filling": 1.0, "share_on_the_near_atoms": 0.65, "largest_shares": {"C11": 0.29, "Sn283": 0.21}}, {"eV": 0.89, "spin": "down", "filling": 1.0, "share_on_the_near_atoms": 0.9, "largest_shares": {"Sn283": 0.51, "O266": 0.11, "O251": 0.09, "O237": 0.08}}, {"eV": 1.08, "spin": "up", "filling": 1.0, "share_on_the_near_atoms": 0.81, "largest_shares": {"Sn283": 0.31, "C11": 0.18, "O237": 0.09, "O251": 0.08}}, {"eV": 3.56, "spin": "down", "filling": 0.0, "share_on_the_near_atoms": 0.6, "largest_shares": {"C11": 0.51}}], "included_correction_for_periodic_images_eV": 0.09, "near_atoms_angstrom": {"O237": [1.0, -1.12, -0.25], "O251": [-1.48, -0.23, -0.33], "Sn283": [0.02, 0.07, -1.63], "O266": [0.66, 1.66, -0.53], "C11": [0.04, -0.29, 2.19], "Si209": [0.99, -2.68, 0.01], "Si213": [2.15, 1.91, -0.07], "H187": [-0.86, 2.62, 0.87], "Si198": [-2.92, 0.19, 0.11], "Si16": [-1.26, 0.93, 2.55], "Si27": [1.76, 0.22, 2.54], "H186": [2.98, -0.98, 0.91], "Si21": [-0.39, -2.02, 2.57], "C2": [-0.82, 2.65, 1.96], "H185": [-2.09, -2.55, 0.93], "C5": [2.22, 1.89, 1.84], "C1": [-2.98, 0.39, 1.98]}}, "change of HSE06's formation energy in a cell of twice the area, eV": 0.01}, {"charge": "−2", "formation_energy_eV": {"HSE06": 10.7, "HISS": 11.7, "r²SCAN": 9.49}, "in_HSE06": {"net_spin_moment_mu_B": 0, "atoms": [{"atom": "Sn283", "bonds_angstrom": {"O251": 2.001, "O237": 2.04, "O266": 2.043}, "bond_angles_degrees": [85.4, 89.8, 93.0], "iao_charge": 0.93}], "new_bonds_angstrom": {"O237–Sn283": 2.04, "O251–Sn283": 2.0, "O266–Sn283": 2.04}, "largest_move_of_a_host_atom_angstrom": {"within 5 Å": 0.49, "beyond": 0.11}, "localised_orbitals": [{"eV": 1.44, "spin": "both", "filling": 1.0, "share_on_the_near_atoms": 0.89, "largest_shares": {"Sn283": 0.5, "O266": 0.11, "O251": 0.08, "O237": 0.08}}, {"eV": 2.63, "spin": "both", "filling": 1.0, "share_on_the_near_atoms": 0.63, "largest_shares": {"C11": 0.52}}], "included_correction_for_periodic_images_eV": 0.27, "near_atoms_angstrom": {"O251": [-1.54, -0.27, -0.5], "O237": [1.05, -1.17, -0.5], "Sn283": [0.02, 0.12, -1.7], "O266": [0.65, 1.68, -0.55], "C11": [0.04, -0.29, 2.11], "Si209": [0.98, -2.67, -0.02], "Si213": [2.14, 1.91, -0.06], "H187": [-0.86, 2.61, 0.88], "Si198": [-2.91, 0.18, 0.09], "Si16": [-1.2, 0.88, 2.54], "Si27": [1.69, 0.2, 2.54], "Si21": [-0.37, -1.95, 2.55], "H186": [2.95, -0.97, 0.92], "C2": [-0.82, 2.64, 1.98], "H185": [-2.08, -2.54, 0.93], "C5": [2.21, 1.89, 1.85], "C1": [-2.95, 0.39, 1.97]}}, "change of HSE06's formation energy in a cell of twice the area, eV": 0.14}], "to_add_to_HSE06's_formation_energies_eV": {"with Si from amorphous SiO₂ that is in equilibrium with the element O": -8.58}, "charges_tried_and_not_held": {"r²SCAN": {"+2": "a hole lay in the stack's own filled states, wholly or in part", "+1": "a hole lay in the stack's own filled states, wholly or in part"}}, "agreement_of_the_functionals": {"formation_energies_of_one_sign": "3 of 3"}, "run_times": ["r²SCAN relaxation in our DFT code (282 atoms): 48 s on 16 vCPUs (AMD EPYC).", "search of the defect's forms with the learned potential PET-MAD, 2 runs (282 atoms): 385 to 461 s each on 16 vCPUs (AMD EPYC).", "r²SCAN single point with a search for lower states in our DFT code (282 atoms): 100 s on 16 vCPUs (AMD EPYC).", "r²SCAN rough single points on the proposed forms in our DFT code, 2 runs (282 atoms): 82 to 102 s each on 16 vCPUs (AMD EPYC 9755).", "r²SCAN relaxation in our DFT code, 9 runs (282 atoms): 10 to 19 s each on one H100.", "relaxations with a learned potential, and not DFT, 6 runs (282 atoms): 7 to 15 s each on one shared H100.", "r²SCAN single point with a search for lower states in our DFT code, 3 runs (282 atoms): 14 to 15 s each on one H100.", "HSE06 relaxation in our DFT code (282 atoms): 221 s on 16 vCPUs (AMD EPYC).", "HSE06 single point with a search for lower states in our DFT code (282 atoms): 29 s on one H200.", "HSE06 relaxation in our DFT code, 6 runs (282 to 564 atoms): 18 to 65 s each on one H100.", "HSE06 single point with a search for lower states in our DFT code, 6 runs (282 atoms): 32 to 46 s each on one H100.", "HISS single point with a search for lower states in our DFT code, 3 runs (282 atoms): 47 to 85 s each on one H100.", "HISS single point with a search for lower states in our DFT code (282 atoms): 53 s on one H200.", "TASK single point with a search for lower states in our DFT code, 3 runs (282 atoms): 12 to 17 s each on one H100.", "TASK single point with a search for lower states in our DFT code (282 atoms): 84 s on 16 vCPUs (AMD EPYC).", "HSE06 relaxation in our DFT code (564 atoms): 32 s on one H200."]}